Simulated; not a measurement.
{"formula": "TiGeO4", "space_group": "P2_1/c", "property": "point defect", "of": {"defect": "O vacancy", "site": ["O", "4e", 0.3534, 0.7023, 0.6571]}, "method": {"name": "DD-RSH-CAM supercell at one k-point, with the atoms held where r²SCAN left them after a search in PBEsol, and corrected for its size", "program": "Our DFT code for the hybrid's energies, with VASP 6.6.1 for the search and the defect's orbitals, our DFT code for the band gap and the permittivities, and pydefect 0.10.1 for the correction", "known_error": "Seven anion vacancies' levels were 0.2 eV from measured ones on average. Those checks against measurement, and any on this hybrid's levels in the notes, took its energies from VASP, and weren't repeated with our DFT code's, which are used here."}, "notes": ["The remaining notes are on the crystal's structure and ground state.", "The gap in r²SCAN is typically 20 to 30% too narrow, by our tests."], "caution": "Some of these results are doubtful; see the notes after them.", "values": {"host_band_gap_eV": 4.22, "stable_charges": [2, 1, 0], "further_charges_may_be_stable": true, "transition_levels": [{"charges": "+2/+1", "above_valence_band_eV": 3.44, "below_conduction_band_eV": 0.78}, {"charges": "+1/0", "above_valence_band_eV": 4.11, "below_conduction_band_eV": 0.12}]}, "structure": {"cell": {"a": 5.373, "b": 4.492, "c": 5.347, "beta": 113.47}, "sites": [["Ti", "2a", 0, 0, 0], ["Ge", "2d", 0.5, 0, 0.5], ["O", "4e", 0.1603, 0.1864, 0.3554], ["O", "4e", 0.3534, 0.7023, 0.6571]], "relaxed_in": "r²SCAN", "starting_structure": "a calculated one from the Alexandria database"}, "ground_state": {"method": "r²SCAN", "program": "our DFT code", "energy_above_hull_meV_per_atom": 46, "magnetic_order": "none"}, "notes_on_the_results": {"notes": ["Charges from +2 to 0 were calculated, in a supercell of 96 atoms whose images lie 10.7 Å apart. There, at one mean-value k-point, away from Γ, VASP relaxed seven defect structures with PBEsol, and then, with r²SCAN, the best at each charge that the defect held. A relaxation stops, often at its first step in the second functional, once it is predicted to gain under 4 meV more in the first or 8 meV in the second, and that gain is counted. One that runs out of steps may have up to 50 meV left. The size correction (after Kumagai and Oba) uses a static permittivity of 33 to 188 by axis. Of two sites it is on the one that is lowest at a charge of +2, by 0.25 eV in PBEsol. Its other charges were started only there, and on another site its levels may differ.", "VASP then ran DD-RSH-CAM on four of the defect's structures and on the perfect cell, with the atoms held. Those are the states that were stable in r²SCAN or might become so, and the hybrid hasn't tested any other charge. The valence-band top is the perfect cell's highest level, moved by r²SCAN's step from its k-point to the true top, and the gap of 4.2 eV is DD-RSH-CAM's by our DFT code. DD-RSH-CAM's share of exact exchange falls from 100% at short range to 18% at long range, which is the inverse of the crystal's electronic permittivity, and is half way between at 0.3 Å. Where a band edge is made of d levels whose shell isn't full, DD-RSH-CAM's gap can be far too wide: by 1 to 3 eV in the monoxides from MnO to NiO (Liu et al., 2020, J. Phys.: Condens. Matter 32, 015502). In our tests it is 0.7 eV too wide in TiO₂, whose shell is empty, and in LiCoO₂, whose cobalt has no moment, it is 6.5 eV where HSE06 gives 4.2. Our DFT code then ran each of VASP's DD-RSH-CAM supercells again, with its own PAW files, starting from VASP's spins, and sought no other spin. The hybrid's energies and forces, the potentials for its size corrections and the perfect cell's levels are all our DFT code's. VASP's runs give only the shapes and heights of the defect's orbitals, which decide whether a state counts, and the atoms' shares of the spin.", "As the Fermi level rises through the gap, the defect's charge goes from +2 to +1, then 0. (+2/+1) lies 3.44 eV above the valence-band top and 0.78 eV below the conduction-band bottom. (+1/0) lies 4.11 eV above the valence-band top and 0.12 eV below the conduction-band bottom. No negative state was found to be stable in the gap.", "Counting from the valence-band top, the study from r²SCAN's energies, in HSE06's gap of 3.2 eV, has (+2/0) at 2.87 eV. That puts (+2/0) 0.35 eV below HSE06's conduction-band bottom.", "At a charge of +2, its 2 nearest Ge (at first 1.91 Å away) move about 0.25 Å outwards, and its nearest Ti (at first 1.97 Å away) moves about 0.3 Å outwards. At a charge of +1, with one unpaired electron and 88% of the atoms' spin on one Ti, its 2 nearest Ge (at first 1.91 Å away) move about 0.3 Å outwards, and its nearest Ti (at first 1.97 Å away) moves about 0.15 Å outwards. At a charge of 0, its 2 nearest Ge (at first 1.91 Å away) move by up to 0.2 Å inwards, and its nearest Ti (at first 1.97 Å away) moves about 0.25 Å outwards.", "At a charge of 0, DD-RSH-CAM leaves a force of 0.7 eV/Å, net of any in the perfect cell, on an atom, so that state might gain up to some tenths of an eV by relaxing.", "No run was made at a negative charge, since the search stops where PBEsol shows no level of the defect's own for more electrons, so such a state isn't ruled out."]}, "run_times": {"this_property": ["Our DFT code, r²SCAN DFPT permittivity and Born charges with their ground state (12 atoms, 120 k-points, further k-points of its own for the field's response): 22 s on 16 vCPUs (AMD EPYC).", "Our DFT code, RPA@r²SCAN dielectric matrix at one q-point with its ground state (12 atoms, 6 k-points, 1,062 empty bands, 150 eV screening cutoff): 11 s on 16 vCPUs (AMD EPYC).", "Our DFT code, DD-RSH-CAM single point (12 atoms, 90 k-points): 22 s on 16 vCPUs (AMD EPYC).", "Our DFT code, DD-RSH-CAM's screened stand-in single point with band energies (12 atoms, 90 k-points, bands at 1 k-point): 53 s on 16 vCPUs (Intel Xeon).", "Our DFT code, r²SCAN single point (12 atoms, 72 k-points): 7 s on 4 vCPUs (Intel Xeon).", "Our DFT code, HSE06 single point with band energies (12 atoms, 90 k-points, bands at 1 k-point): 43 s on 16 vCPUs (Intel Xeon).", "Our DFT code, r²SCAN single point with band energies (12 atoms, 160 k-points, bands at 4 k-points): 13 s on 4 vCPUs (Intel Xeon).", "Our DFT code, r²SCAN DFPT Γ-point phonons, permittivity and Born charges with their ground state (12 atoms, 120 k-points, further k-points of its own for the field's response): 38 s on 16 vCPUs (AMD EPYC).", "Our DFT code, r²SCAN DFPT Γ-point phonons with their ground state (12 atoms, 480 k-points): 62 s on 16 vCPUs (AMD EPYC).", "pydefect, finite-size charge corrections, 16 runs: 2 to 4 s each on 4 vCPUs, summing to 43 s.", "Our DFT code, DD-RSH-CAM single point of a supercell, 5 runs (1 k-point): from 5.3 min (95 atoms) to 18 min (95 atoms, spin-polarised) on 4 vCPUs (Intel Xeon), summing to 61 min.", "Its runs, timed or not, include those on the perfect crystal, and the semilocal search for the defect's structures."]}}